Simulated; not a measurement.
{"formula": "MgAuGa", "space_group": "P-62m", "property": "surface energy and work function", "of": {"face": "(1 0 -1 0)", "termination": "Mg, with Au at 0.31 Å beneath it as cut"}, "method": {"name": "r²SCAN on a slab", "program": "dft", "known_error": "In our r²SCAN tests, work functions were 0.2 eV too low on average and up to 0.7 (37 faces of 16 crystals), and five elements' mean surface energies within 21% of measurement; compounds' are untested."}, "notes": ["The surface stress is rough: in our test on one face of a metal, it went from 0.8 to 1.9 N/m with the mesh and the thickness.", "The cut breaks 16.0 Mg–Au (2.85 Å), 16.0 Mg–Ga (3.00 Å) and 8.0 Au–Ga (2.66 Å) bonds per nm², for the two new faces together.", "The slab is bare and stoichiometric. A learned potential (PET-OMat) chose its cut and starting positions, from which r²SCAN relaxed it. A reconstruction may have been missed, and no other thickness was tried.", "The values leave out spin–orbit coupling."], "structure": {"cell": {"a": 7.362, "c": 3.391}, "sites": [["Mg", "3f", 0.3824, 0, 0], ["Au", "1a", 0, 0, 0], ["Au", "2d", "1/3", "2/3", 0.5], ["Ga", "3g", 0.7177, 0, 0.5]], "relaxed_in": "r²SCAN", "starting_structure": "a measured one from the Crystallography Open Database", "slab": {"atoms": 27, "thickness_A": 19.1, "surface_cell": {"a": 3.39, "b": 7.36, "gamma": 90.0}}}, "values": {"surface_energy_J_per_m2": 1.07, "work_function_eV": 4.25, "tensile_surface_stress_averaged_over_directions_N_per_m": 1.4, "outer_atoms_move_out_from_slab_middle_A": {"Mg": -0.03}}, "ground_state": {"method": "r²SCAN", "program": "dft", "energy_above_hull_meV_per_atom": 0, "magnetic_order": "none"}, "run_times": {"this_property": ["The learned potential PET-OMat, first guess at the structure, which DFT may not use (9 atoms): 8 s on 4 vCPUs (AMD EPYC).", "The learned potential PET-OMat, screening and relaxations of candidate slabs, 3 runs (at most 112 atoms): from 40 s (1 face) to 7.1 min (10 faces) on 16 vCPUs, summing to 9.1 min.", "r²SCAN relaxation in a fixed cell, 5 runs (cell with vacuum): from 37 s (27 atoms, 33 k-points, 5 steps) to 4.5 min (90 atoms, 15 k-points, 5 steps) on 16 vCPUs (AMD EPYC), summing to 8.3 min.", "r²SCAN single point, 6 runs: from 44 s (27 atoms, 80 k-points, cell with vacuum) to 7.2 min (90 atoms, 28 k-points, cell with vacuum) on 16 vCPUs, summing to 14 min.", "r²SCAN single point, 3 runs (9 atoms): from 86 s (1,274 k-points) to 2.1 min (1,440 k-points) on 4 vCPUs, summing to 5.7 min.", "r²SCAN single point (18 atoms, 728 k-points): 7 s on one H100 GPU.", "Together these used 8.8 vCPU-hours and 7 s of an H100.", "These runs were for 5 cuts of its faces together."]}}